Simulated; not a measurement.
{"formula": "MgRu2B2", "space_group": "P4/mbm", "property": "plasma frequency and Fermi velocity", "method": {"name": "r²SCAN", "program": "The DFT code and BoltzTraP2 26.3.1", "known_error": "In our tests on 28 metals, its plasma frequencies missed the measured ones by 13% in the median and were mostly too high, most of all in the magnets Fe and FeSn, at 1.7 and 2.6 times the measured."}, "notes": ["BoltzTraP2 interpolated the bands from 195 irreducible k-points. The sums over the Fermi surface are at 300 K, without spin–orbit coupling. The plasma frequency is Drude's, unscreened. All electrons are taken to have one mean free path λ, which isn't calculated. Correlations that make electrons heavier are left out."], "structure": {"cell": {"a": 6.073, "c": 2.869}, "sites": [["Mg", "2a", 0, 0, 0], ["Ru", "4h", 0.1607, 0.6607, 0.5], ["B", "4g", 0.382, 0.882, 0]], "relaxed_in": "r²SCAN", "starting_structure": "a calculated one from the Alexandria database"}, "values": {"plasma_frequency_eV": 3.15, "rms_fermi_velocity_1e5_m_per_s": 3.22, "resistivity_times_mean_free_path_1e-16_ohm_m2": 18.7, "lowest_plasma_frequency_eV": 2.6, "highest_plasma_frequency_eV": 4.04, "resistivity_times_mean_free_path_along_best_axis_1e-16_ohm_m2": 13.0, "resistivity_times_mean_free_path_along_worst_axis_1e-16_ohm_m2": 23.8}, "ground_state": {"method": "r²SCAN", "program": "dft", "energy_above_hull_meV_per_atom": 94, "magnetic_order": "none"}, "notes_on_the_results": {"notes": ["The plasma frequency is 2.60 eV in the ab plane and 4.04 along c, with a root mean square of 3.15. On their own k-mesh, these sums have 0.39 states per eV and atom at the Fermi level.", "The resistivity times λ is 23.8 × 10⁻¹⁶ Ω m² in the ab plane and 13.0 along c, with a harmonic mean of 18.7."]}, "run_times": {"this_property": ["r²SCAN single point with band energies (10 atoms, 400 k-points, bands at 90 k-points): 12 s on 4 vCPUs (Intel Xeon).", "r²SCAN single point with band energies, 2 runs (10 atoms, 400 k-points): 5 s (bands at 195 k-points) and 9 s (bands at 320 k-points) on 16 vCPUs (Intel Xeon).", "BoltzTraP2, band interpolation and Boltzmann transport, 2 runs (10 atoms, 5 bands): 3 s (90 irreducible k-points) and 3 s (195 irreducible k-points) on 4 vCPUs (AMD EPYC).", "Together these used 4.9 vCPU-minutes."]}}